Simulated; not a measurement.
{"title": "A matched pair for the selective deposition of Mo: MoCl₅, with aniline as the inhibitor, on Mo(110) and on dried SiO₂", "precursor": "MoCl₅ [molybdenum pentachloride]", "inhibitor": "aniline", "co-reactant": "H₂ [hydrogen]", "series": ["Selective deposition: MoCl₅ [molybdenum pentachloride], after aniline, on two surfaces. The first is bare Mo(110), and the second is each member in turn"], "method": "Plane-wave PAW DFT, on periodic slabs. Learned potentials quenched any glass and proposed the poses and paths, and r²SCAN+rVV10 refined the lowest, so it gives the structures, bond lengths and charges. The other functionals' energies are single points on those structures, with hybrids only where the slab has a gap. A lower pose or path may exist, and only a few sorts of first reaction were searched. On a layer those were up to three sorts at what is left of the surface, and one attack on the inhibitor.", "known_errors": "Such calculations failed our test of whether they predict a measured selectivity. A kinetic rule, which we fixed beforehand, turned their energies into a call of growth on one surface, on the other, or with no selectivity. It was right for 22 of 50 published cases (44%), where always saying “no selectivity” is right for 25. Of the 25 selective cases it got 6 and had 3 backwards, and it called 9 of the other 25 selective. Where all the functionals agreed it was right for 19 of 38. On 24 further cases it got 11, as does that same guess. This tests the slabs, the energies and that rule together, and says nothing of any one energy's accuracy. The simpler comparisons of rates that are given here weren't tested themselves, and neither they nor the methods' agreement should be read as a forecast of whether or where a film grows. Each surface is one small, ideal patch, which is taken to stay as it is. A rate is that of the most reactive site that was found, however scarce, so a face with few such sites can seem as reactive as one with many. Steps, grain boundaries, dirt, later reactions, the precursor's decomposition in the gas and the growth of nuclei are left out, so a ratio of first steps' rates isn't a film's selectivity. This method's transition states missed our check against measurements: r²SCAN+rVV10 put 18 of 19, mostly of small molecules on silicon and metals, lower against the gas than experiments do, and was off by 0.38 eV on average (76% of their mean size, or 3.7 decades in a rate at 250 °C), and rev-vdW-DF2 by 0.30 eV (59%). A second check judged r²SCAN+rVV10's mean errors by pass marks that we fixed beforehand. Its measurements are mostly of small molecules, and its desorptions mostly of weakly bound ones, near 200 K. The 55 free-energy barriers to desorption from metals were 22% off, mostly too high, which passes, but is no better than guessing one value for all (rev-vdW-DF2 was 30% off, mostly too low, and misses). Without Au and Ag r²SCAN+rVV10's error is 32%, which would miss. The 31 on bare oxides and graphite were 18% off, which passes (rev-vdW-DF2 was 29% off, and misses). The 20 prefactors of desorption were 1.5 decades off, mostly too high, which only just passes, but is no better than guessing one value for all. The 16 free-energy barriers to a first reaction on metals were 26% off, mostly too low, which misses (rev-vdW-DF2 was 26% off, mostly too low, and misses). The 14 free-energy barriers to a layer's decomposition on metals were 51% off, mostly too high, which misses, and is no better than guessing one value for all (rev-vdW-DF2 was 50% off, and misses). The worst was four times too high, in a perfect layer that left its fragments no free site, and 3 more layers gave no value. The 10 chances that a precursor reacts at a collision were 4.2 decades off, too high in 8, which misses, and is no better than guessing one value for all (rev-vdW-DF2 was 4.0 decades off, too high in 8, and misses). About half of those references are our estimates from the dose that saturates a face, whereas the calculation is for its best site. The 12 chances that H₂ or CH₄ reacts at a collision with a metal were 1.6 decades off, too high in 12, which passes (rev-vdW-DF2 was 1.0 decades off, too high in 10, and passes). The 43 full layers' densities were 27% off, which misses. On metals the outcome was right for 42 of 43 molecules that react on heating, and 18 of 27 that leave whole, which misses. Another 5 of its slowest cases hadn't ended. No rate was checked for a precursor of Mo, Ru or Hf, on a native oxide, or for any precursor on a layer. The dried SiO₂ slab isn't in its lowest form. The values here count from the slab as it was prepared, unless they say otherwise. ", "definitions": "Energies are electronic ones, in eV, with no zero-point term. A binding energy, a top and a reaction energy count from the surface and the molecule apart, and are negative where they lie lower. A reaction's top is its highest saddle, or what stands in for one, and its products may lie higher still. Its barrier is that top above the whole molecule's bound state, as it's given. No barrier was searched between that state and the gas or a path's start, so the desorption barrier is taken as the binding's size. A reaction's values are those of the site where its path was followed, and its product may lie lower at another. A table of the fastest reaction's rates takes each method's own fastest at each temperature. But on a layer each reaction's way in from the gas was followed too, and gives the top where it's the harder step. A layer's loss counts from the intact layer, with any co-reactant apart. It's that of one of the better-held molecules, so a weaker one may go sooner, and the last ones later. A method that has no value for it is given r²SCAN+rVV10's in the fates. Those and the uptakes are a freshly dosed layer's, before any co-reactant. A star marks what is bound to the surface, and ·H a molecule or ligand that has taken up a hydrogen.", "rates": {"about": "Rates are by transition-state theory, from each named method's energies on r²SCAN+rVV10's structures, with a value for each temperature. The spread is the range of the methods' logarithms. rev-vdW-DF2 and optB88-vdW are close kin, so their agreement shows little. Gases are ideal, with their translation, rigid rotation, symmetry number and spin. Calculated vibrations are r²SCAN+rVV10's harmonic ones, of the whole molecule and of the surface's light atoms that it engages. A small imaginary one counts as real, and any under 50 cm⁻¹ is raised to that. Vibrations from the clean face are r²SCAN+rVV10's harmonic ones for the same sort of state without the inhibitor, so they leave out any entropy that crowding takes. Estimated vibrations come from a rule of ours, which turns a gas's rigid motions into soft vibrations and is fitted to calculated ones, so their prefactors are only typical ones. On 919 calculated states, most of them outside that fit, it misses the free energy's thermal part by 12% on average (about 13-fold in a rate at 280 °C), and by far more with bulky ligands, so it's shifted to match a like calculated state where there is one. Every site is taken to cover 0.2 nm², to match the calculated one, to ignore its neighbours and to trap each molecule that strikes it while it's empty. Desorption follows from that by detailed balance. “At once” marks a constant over kT/h, about 10¹³ s⁻¹, where this theory fails and no spread is given. A reaction's rate is how fast an unreacted site is converted for good, if that were its only reaction. A product can fall back until its by-product leaves, or until a further step uses it up, which is assumed to take a second. Only the time that a site spends unreacted is counted, so a rate can exceed that step's. A reaction with no barrier, whose product lies below the bound molecule, is taken straight from the gas, with no wait as that molecule, so its rate is an upper limit. A layer's group that leaves as a molecule counts as lost only once it's in the gas. An H atom that splits off an arriving molecule on a metal is assumed not to return. The rate includes the wait for a molecule, so it can't exceed the collisions, and methods that all reach that limit may still differ on the barrier. Tunnelling, other conformers and a weakly bound molecule's free gliding are left out, so the spread isn't the whole error. These are single steps on an ideal face, and not rates of growth.", "celsius": [250, 400, 550], "pressures_Pa": {"precursor": 10, "inhibitor": 100, "co-reactant": 100}}, "surfaces": {"Mo(110)": {"is": "bare Mo(110)", "work_function_eV": {"r²SCAN+rVV10": 4.74}}, "dried SiO₂": {"is": "dried amorphous SiO₂, with strained, exposed Si and 1.4 free OH per nm²", "note": "This is one patch of 1.5 nm² of one glass, whose sites differ from each other and from other patches'. It has strained small rings, and hollows about 5 Å deep. Its two silanols are a vicinal pair, with no hydrogen bond. One top Si is strongly flattened, and may be unusually reactive.", "slab's_band_edges_from_the_vacuum_eV": {"r²SCAN+rVV10": {"highest_filled": -8.0, "lowest_empty": -2.2}, "HSE06-D3(BJ)": {"highest_filled": -8.93, "lowest_empty": -2.02}}}}, "precursor_on_the_clean_surfaces": {"Mo(110)": {"cell": "1.12 nm², 64 atoms before the gas, 3×3 k-points and 510 eV", "doubts": ["Some of these results are doubtful; see the notes after them."], "whole_molecule": {"held_by": "4 bonds between its Mo and the face's Mo and 8 bonds between its Cl and the face's Mo", "shortest_distances_Å": {"its Mo to the face's Mo": 2.58, "its Cl to the face's Mo": 2.41}, "its_most_stretched_bond": "Mo–Cl, by 16%", "bader_charge_of_the_bound_molecule_e": -1.8, "binding_energy_eV": {"r²SCAN+rVV10": -6.78, "rev-vdW-DF2": -6.31, "optB88-vdW": -6.23, "spread": "0.55 eV (8%)"}, "vibrations": "calculated", "desorption": {"log10_prefactor_per_second_at_400_C": 17.4, "log10_rate_constant_per_second": {"r²SCAN+rVV10": [-46.6, -32.3, -23.3], "rev-vdW-DF2": [-42.0, -28.8, -20.4], "optB88-vdW": [-41.3, -28.2, -19.9], "spread": [5.3, 4.1, 3.4]}}}, "fastest_reaction_by_r²SCAN+rVV10_at_400_C": {"equation": "MoCl₅ → MoCl₄* + Cl*", "doubts": ["Some of these results are doubtful; see the notes after them."], "sort": "scission of its Mo–Cl bond", "bader_charge_of_the_gas's_atoms_at_its_end_e": -2.19, "reaction_energy_eV": {"r²SCAN+rVV10": -7.56, "rev-vdW-DF2": -6.98, "optB88-vdW": -6.85, "spread": "0.71 eV (9%)"}, "vibrations": "calculated", "notes_on_the_results": {"doubts": ["No barrier was found on the path to its product, so its rate is an upper limit."]}}, "log10_rate_of_the_fastest_reaction_per_site_per_second": {"r²SCAN+rVV10": [4.1, 4.1, 4.0], "rev-vdW-DF2": [4.1, 4.1, 4.0], "optB88-vdW": [4.1, 4.1, 4.0], "spread": [0.0, 0.0, 0.0]}, "notes_on_the_results": {"doubts": ["The search for poses also met a reacted state (MoCl₅ → MoCl₃* + Cl* + Cl*) at about -7.7 eV in r²SCAN+rVV10, below the bound molecule and every product on the surface that is given. No path to it is given, so the molecule may be held more firmly than these values and rates suggest."]}}, "dried SiO₂": {"cell": "1.45 nm², 95 atoms before the gas, 1×1 k-points and 540 eV", "whole_molecule": {"held_by": "1 bond between its Cl and the face's Si and 1 bond between its Mo and the face's O", "shortest_distances_Å": {"its Cl to the face's Si": 2.3, "its Mo to the face's O": 2.22}, "its_most_stretched_bond": "Mo–Cl, by 14%", "bader_charge_of_the_bound_molecule_e": -0.01, "binding_energy_eV": {"rev-vdW-DF2": -0.77, "optB88-vdW": -1.01, "HSE06-D3(BJ)": -1.08}, "vibrations": "calculated", "desorption": {"log10_prefactor_per_second_at_400_C": 17.9, "log10_rate_constant_per_second": {"rev-vdW-DF2": ["at once", "at once"], "optB88-vdW": [9.5, 11.4, 12.6], "HSE06-D3(BJ)": [8.8, 10.9, 12.1]}}}, "fastest_reaction_by_r²SCAN+rVV10_at_400_C": {"equation": "MoCl₅ → MoCl₄* + Cl*, opening one of the face's Si–O bonds", "doubts": ["Some of these results are doubtful; see the notes after them."], "sort": "scission of its Mo–Cl bond", "bader_charge_of_the_gas's_atoms_at_its_end_e": -0.38, "reaction_energy_eV": {"r²SCAN+rVV10": -3.15, "rev-vdW-DF2": -2.7, "optB88-vdW": -3.0, "HSE06-D3(BJ)": -3.44, "spread": "0.74 eV (23%)"}, "vibrations": "calculated", "notes_on_the_results": {"doubts": ["No barrier was found on the path to its product, so its rate is an upper limit."]}}, "log10_rate_of_the_fastest_reaction_per_site_per_second": {"r²SCAN+rVV10": [4.1, 4.1, 4.0], "rev-vdW-DF2": [4.1, 4.1, 2.4], "optB88-vdW": [4.1, 4.1, 3.8], "HSE06-D3(BJ)": [4.1, 4.1, 4.0], "spread": [0.0, 0.0, 1.6]}}}, "inhibitor_on_the_clean_surfaces": {"Mo(110)": {"cell": "1.12 nm², 64 atoms before the gas, 3×3 k-points and 510 eV", "whole_molecule": {"held_by": "10 bonds between its C and the face's Mo and 1 bond between its N and the face's Mo", "shortest_distances_Å": {"its C to the face's Mo": 2.2, "its N to the face's Mo": 2.3}, "its_most_stretched_bond": "C–C, by 5%", "bader_charge_of_the_bound_molecule_e": -0.97, "binding_energy_eV": {"r²SCAN+rVV10": -3.47, "rev-vdW-DF2": -3.16, "optB88-vdW": -2.94, "spread": "0.53 eV (15%)"}, "vibrations": "calculated", "desorption": {"log10_prefactor_per_second_at_400_C": 18.8, "log10_rate_constant_per_second": {"r²SCAN+rVV10": [-14.3, -6.9, -2.2], "rev-vdW-DF2": [-11.3, -4.6, -0.3], "optB88-vdW": [-9.2, -2.9, 1.0], "spread": [5.1, 4.0, 3.2]}}}, "fastest_reaction_by_r²SCAN+rVV10_at_400_C": {"equation": "aniline → NHPh* + H*, by N–H scission", "doubts": ["Some of these results are doubtful; see the notes after them."], "sort": "scission of its N–H bond", "lengths_at_its_top_Å": {"N–H, parting": 1.4}, "bader_charge_of_the_gas's_atoms_at_its_end_e": -1.69, "barrier_eV": {"r²SCAN+rVV10": 0.92, "rev-vdW-DF2": 0.9, "optB88-vdW": 0.92, "spread": "0.02 eV (2%)"}, "top_eV": {"r²SCAN+rVV10": -2.55, "rev-vdW-DF2": -2.26, "optB88-vdW": -2.02, "spread": "0.53 eV (21%)"}, "vibrations": "calculated", "log10_prefactor_per_second_at_400_C": 13.5, "notes_on_the_results": {"doubts": ["By r²SCAN+rVV10 at 400 °C its H could return within a second, so its rate holds only if that H is carried off.", "Its reaction energy is that of a lower form of the product, to which no way was calculated."]}}, "other_reactions": [{"equation": "aniline → C₆H₆N* + H*, by C–H scission"}]}, "dried SiO₂": {"cell": "1.45 nm², 95 atoms before the gas, 1×1 k-points and 540 eV", "whole_molecule": {"held_by": "1 bond between its N and the face's Si and 1 hydrogen bond between its H and the face's O", "shortest_distances_Å": {"its N to the face's Si": 1.92, "its H to the face's O": 2.27}, "its_most_stretched_bond": "N–C, by 5%", "bader_charge_of_the_bound_molecule_e": 0.08, "binding_energy_eV": {"rev-vdW-DF2": -1.64, "optB88-vdW": -1.87, "HSE06-D3(BJ)": -1.85, "ωB97M-V": -1.86}, "vibrations": "calculated", "desorption": {"log10_prefactor_per_second_at_400_C": 18.2, "log10_rate_constant_per_second": {"rev-vdW-DF2": [4.0, 7.2, 9.2], "optB88-vdW": [1.9, 5.5, 7.8], "HSE06-D3(BJ)": [2.0, 5.6, 7.9], "ωB97M-V": [1.9, 5.6, 7.8]}}}, "fastest_reaction_by_r²SCAN+rVV10_at_400_C": {"equation": "aniline → NHPh* + H*, by N–H scission, opening one of the face's Si–O bonds", "doubts": ["Some of these results are doubtful; see the notes after them."], "sort": "scission of its N–H bond", "lengths_at_its_top_Å": {"N–H, parting": 1.1, "O–Si, parting": 2.35, "H–O, forming": 1.49, "N–Si, forming": 1.84}, "bader_charge_of_the_gas's_atoms_at_its_end_e": -0.11, "barrier_eV": {"r²SCAN+rVV10": 0.67, "rev-vdW-DF2": 0.6, "optB88-vdW": 0.65, "HSE06-D3(BJ)": 0.68, "ωB97M-V": 0.75, "spread": "0.15 eV (22%)"}, "top_eV": {"r²SCAN+rVV10": -1.11, "rev-vdW-DF2": -1.04, "optB88-vdW": -1.22, "HSE06-D3(BJ)": -1.17, "ωB97M-V": -1.11, "spread": "0.18 eV (16%)"}, "vibrations": "calculated", "log10_prefactor_per_second_at_400_C": 13.1, "notes_on_the_results": {"doubts": ["By r²SCAN+rVV10 at 400 °C its product mostly falls back, so its rate rests on the assumed further step, and would be higher if that is quicker."]}}}}, "inhibitor_layers": {"Mo(110)": {"form": "a layer of C₆H₆N from aniline, held by N–Mo and C–Mo bonds (aniline → C₆H₆N* + ½ H₂)", "molecules_in_the_cell": 4, "molecules_per_nm2": 2.6, "height_Å": 2.8, "bonds_to_the_face": {"N–Mo": {"for_each_molecule": 2.2, "mean_Å": 2.29}, "C–Mo": {"for_each_molecule": 9.5, "mean_Å": 2.43}}, "share_of_the_face_hidden_from_above": 0.93, "widest_opening_from_above_Å": 1.1, "widest_opening_with_one_missing_Å": 4.7, "energy_of_adding_the_first_eV": {"r²SCAN+rVV10": -3.3, "rev-vdW-DF2": -3.06, "optB88-vdW": -2.84, "spread": "0.46 eV (14%)"}, "loss_by_H₂": {"equation": "C₆H₆N* + H₂ → aniline + H*", "doubts": ["Some of these results are doubtful; see the notes after them."], "top_eV": {"r²SCAN+rVV10": 1.12, "rev-vdW-DF2": 1.14, "optB88-vdW": 1.23, "spread": "0.11 eV (10%)"}, "note": "In r²SCAN+rVV10 its top is crossed far faster than this, and the rate is set by the escape of what leaves.", "reaction_energy_with_the_by_product_adsorbed_eV": {"r²SCAN+rVV10": -0.27, "rev-vdW-DF2": -0.11, "optB88-vdW": -0.04, "spread": "0.23 eV (85%)"}, "reaction_energy_with_the_by_product_in_the_gas_eV": {"r²SCAN+rVV10": 2.42, "rev-vdW-DF2": 2.2, "optB88-vdW": 2.02, "spread": "0.40 eV (17%)"}, "the_same_with_the_product_settled_to_a_lower_form_which_the_rates_do_not_use_eV": {"r²SCAN+rVV10": 2.03, "rev-vdW-DF2": 1.83, "optB88-vdW": 1.66, "spread": "0.37 eV (18%)"}, "vibrations": "calculated", "notes_on_the_results": {"doubts": ["A stretch of its way has no located saddle, and a higher one may lie there.", "One of its bonds parts where no saddle was located, so its saddle is that of another stage.", "The layer is crowded, in that its weakest molecule gains 0.5 eV less than a lone one in r²SCAN+rVV10. Any one molecule's loss can relieve that, so a fast loss may only thin the layer."]}}}, "dried SiO₂": {"form": "a layer of C₆H₆N and H from aniline, held by N–Si bonds, in which each molecule has opened one of the face's own bonds (aniline → C₆H₆N* + H*)", "doubts": ["Some of these results are doubtful; see the notes after them."], "molecules_in_the_cell": 2, "molecules_per_nm2": 1.4, "height_Å": 2.9, "bonds_to_the_face": {"N–Si": {"for_each_molecule": 1.0, "mean_Å": 1.72}}, "hydrogen_bonds": {"the face's O–H to its N": {"for_each_molecule": 0.5, "mean_Å": 1.77}}, "share_of_the_face_hidden_from_above": 0.47, "widest_opening_from_above_Å": 5.3, "widest_opening_with_one_missing_Å": 9.9, "face's_protons_left_in_the_cell": {"O–H": 4}, "energy_of_adding_the_first_eV": {"r²SCAN+rVV10": -2.66, "rev-vdW-DF2": -2.34, "optB88-vdW": -2.59, "HSE06-D3(BJ)": -2.81, "ωB97M-V": -2.67, "spread": "0.47 eV (18%)"}, "loss_by_H₂": {"equation": "C₆H₆N* + H₂ → aniline + H*", "doubts": ["Some of these results are doubtful; see the notes after them."], "top_eV": {"r²SCAN+rVV10": 2.28, "rev-vdW-DF2": 2.25, "optB88-vdW": 2.3, "HSE06-D3(BJ)": 2.23, "ωB97M-V": 2.38, "spread": "0.15 eV (7%)"}, "reaction_energy_with_the_by_product_in_the_gas_eV": {"r²SCAN+rVV10": 1.2, "rev-vdW-DF2": 1.06, "optB88-vdW": 1.27, "HSE06-D3(BJ)": 1.15, "ωB97M-V": 1.19, "spread": "0.21 eV (17%)"}, "the_same_with_the_product_settled_to_a_lower_form_which_the_rates_do_not_use_eV": {"r²SCAN+rVV10": 0.96, "rev-vdW-DF2": 0.87, "optB88-vdW": 1.07, "HSE06-D3(BJ)": 0.94, "ωB97M-V": 0.94, "spread": "0.20 eV (21%)"}, "vibrations": "calculated", "notes_on_the_results": {"doubts": ["Another proposed path, which might be lower, came to nothing in DFT.", "A stretch of its way has no located saddle, and a higher one may lie there."]}}, "notes_on_the_results": {"doubts": ["The layer that we call full hides 47% of the face, not counting the face's own groups, and has an opening 5.3 Å wide. One more molecule can be added, and only our criterion on its energy stops the layer there.", "Its first molecule's energy is -2.66 eV in r²SCAN+rVV10, where the separate calculation of its reactions on the clean face gave -1.99, at another site or in another pose or cell.", "The layer with a hole lies 1.3 eV above the best packing of as many molecules, and one of its face's atoms is 2.4 Å from its place on the clean face. So the hole may be more reactive than a site that was never filled."]}}}, "precursor_on_a_full_layer": {"Mo(110)": {"cell": "1.54 nm², with 140 atoms in the slab and its layer, 2×2 k-points and a cutoff of 510 eV", "doubts": ["Some of these results are doubtful; see the notes after them."], "whole_molecule": {"held_by": "the charge that it has traded with the surface, with hydrogen bonding of its Cl to an inhibitor's H", "shortest_distances_Å": {"its Cl to an inhibitor's H": 2.27}, "height_of_its_Mo_above_the_undisturbed_layer's_highest_heavy_atom_Å": 3.3, "bader_charge_of_the_bound_molecule_e": -0.88, "binding_energy_eV": {"r²SCAN+rVV10": -2.32, "rev-vdW-DF2": -1.84, "optB88-vdW": -2.09, "spread": "0.48 eV (21%)"}, "vibrations": "estimated", "desorption": {"log10_prefactor_per_second_at_400_C": 16.8, "log10_rate_constant_per_second": {"r²SCAN+rVV10": [-4.1, 0.6, 3.5], "rev-vdW-DF2": [0.5, 4.1, 6.4], "optB88-vdW": [2.3, 4.9]}}}, "fastest_reaction_by_r²SCAN+rVV10_at_400_C": {"equation": "[C₆H₅N]H* + MoCl₅ → [C₆H₅N]MoCl₄* + HCl, where the inhibitor's group is in square brackets", "sort": "an attack at the inhibitor's own N–H", "lengths_at_its_top_Å": {"N–H, parting": 1.53, "H–Cl, forming": 1.43, "Mo–N, forming": 1.88}, "barrier_eV": {"r²SCAN+rVV10": 1.76, "rev-vdW-DF2": 1.5, "optB88-vdW": 1.49, "spread": "0.27 eV (15%)"}, "reaction_energy_with_the_by_product_in_the_gas_eV": {"r²SCAN+rVV10": -0.73, "rev-vdW-DF2": -0.54, "optB88-vdW": -0.74, "spread": "0.20 eV (27%)"}, "desorption_barrier_of_the_by_product_eV": {"r²SCAN+rVV10": 0.6, "rev-vdW-DF2": 0.57, "optB88-vdW": 0.63, "spread": "0.06 eV (10%)"}, "vibrations": "estimated", "log10_prefactor_per_second_at_400_C": 12.0}, "note_on_the_rates": "They take the molecule to wait as the bound ion, whose coverage isn't known. An empty site's rate, which is an upper limit, has a log10 of 2.3 at 400 °C in r²SCAN+rVV10.", "log10_rate_of_the_fastest_reaction_per_site_per_second": {"r²SCAN+rVV10": [-1.2, 1.1], "rev-vdW-DF2": [-2.4, 0.5, 0.4], "optB88-vdW": [-2.3, 0.9]}, "notes_on_the_results": {"doubts": ["The bound precursor is partly or wholly an ion, with no bond to the face or the layer. Such ions repel, so this binding holds only for about one to a cell, and doesn't show that they would fill the sites. No hybrid checked that transfer of charge, which semilocal functionals tend to overstate."]}}, "dried SiO₂": {"note": "These take the layer as given, though r²SCAN+rVV10 doesn't show it to stay at 400 or 550 °C.", "cell": "1.45 nm², with 123 atoms in the slab and its layer, 1×1 k-points and a cutoff of 540 eV", "whole_molecule": {"held_by": "bonding of its Mo to the face's O and hydrogen bonding of its Cl to an inhibitor's H", "shortest_distances_Å": {"its Cl to an inhibitor's H": 2.34, "its Mo to the face's O": 2.29}, "height_of_its_Mo_above_the_undisturbed_layer's_highest_heavy_atom_Å": 0.5, "bader_charge_of_the_bound_molecule_e": -0.32, "binding_energy_eV": {"r²SCAN+rVV10": -1.15, "rev-vdW-DF2": -0.96, "optB88-vdW": -1.22, "HSE06-D3(BJ)": -1.09, "spread": "0.26 eV (23%)"}, "vibrations": "estimated", "desorption": {"log10_prefactor_per_second_at_400_C": 17.8, "log10_rate_constant_per_second": {"r²SCAN+rVV10": [7.5, 9.8, 11.3], "rev-vdW-DF2": [9.3, 11.2, 12.4], "optB88-vdW": [6.8, 9.3, 10.8], "HSE06-D3(BJ)": [8.1, 10.3, 11.6], "spread": [2.5, 1.9, 1.6]}}}, "fastest_reaction_by_r²SCAN+rVV10_at_400_C": {"equation": "[C₆H₅N]H* + MoCl₅ → [C₆H₅N]MoCl₄* + HCl, where the inhibitor's group is in square brackets", "sort": "an attack at the inhibitor's own N–H", "lengths_at_its_top_Å": {"N–H, parting": 1.41, "H–Cl, forming": 1.51, "Mo–N, forming": 2.1}, "barrier_eV": {"r²SCAN+rVV10": 1.8, "rev-vdW-DF2": 1.74, "optB88-vdW": 1.77, "HSE06-D3(BJ)": 1.85, "spread": "0.11 eV (6%)"}, "reaction_energy_with_the_by_product_in_the_gas_eV": {"r²SCAN+rVV10": 0.02, "rev-vdW-DF2": 0.1, "optB88-vdW": -0.06, "HSE06-D3(BJ)": -0.12, "spread": "0.22 eV"}, "desorption_barrier_of_the_by_product_eV": {"r²SCAN+rVV10": 0.41, "rev-vdW-DF2": 0.38, "optB88-vdW": 0.46, "HSE06-D3(BJ)": 0.42, "spread": "0.08 eV (20%)"}, "vibrations": "calculated and estimated", "log10_prefactor_per_second_at_400_C": 13.6}, "log10_rate_of_the_fastest_reaction_per_site_per_second": {"r²SCAN+rVV10": [-5.9, -4.9, -4.0], "rev-vdW-DF2": [-7.3, -5.8, -4.8], "optB88-vdW": [-5.1, -4.1, -3.4], "HSE06-D3(BJ)": [-5.9, -5.7, -4.7], "spread": [2.2, 1.7, 1.4]}, "other_reactions": [{"equation": "MoCl₅ → MoCl₄* + Cl*", "r²SCAN+rVV10": {"reaction_energy_eV": -0.9}, "notes_on_the_results": {"doubts": ["At 400 °C its product mostly falls back."]}}]}}, "precursor_on_a_layer_with_one_molecule_missing": {"Mo(110)": {"cell": "1.54 nm², with 127 atoms in the slab and its layer, 2×2 k-points and a cutoff of 510 eV", "not_searched": ["No further reaction was searched, since in the learned potential the precursor reacts freely with the face itself."], "whole_molecule": {"held_by": "bonding of its Mo to the face's Mo and bonding of its Cl to the face's Mo", "shortest_distances_Å": {"its Cl to the face's Mo": 2.48, "its Mo to the face's Mo": 2.53}, "height_of_its_Mo_above_the_undisturbed_layer's_highest_heavy_atom_Å": -0.2, "bader_charge_of_the_bound_molecule_e": -2.05, "binding_energy_eV": {"r²SCAN+rVV10": -6.45, "rev-vdW-DF2": -5.9, "optB88-vdW": -5.85, "spread": "0.60 eV (9%)"}, "vibrations": "estimated", "desorption": {"log10_prefactor_per_second_at_400_C": 18.1, "log10_rate_constant_per_second": {"r²SCAN+rVV10": [-42.8, -29.2, -20.6], "rev-vdW-DF2": [-37.5, -25.1, -17.2], "optB88-vdW": [-37.0, -24.7, -16.9], "spread": [5.8, 4.5, 3.7]}}}, "fastest_reaction_by_r²SCAN+rVV10_at_400_C": {"equation": "MoCl₅ → MoCl₄* + Cl*", "doubts": ["Some of these results are doubtful; see the notes after them."], "sort": "scission of its Mo–Cl bond", "reaction_energy_eV": {"r²SCAN+rVV10": -6.49, "rev-vdW-DF2": -5.87, "optB88-vdW": -5.77, "spread": "0.72 eV (11%)"}, "vibrations": "from the clean face and estimated", "notes_on_the_results": {"doubts": ["No barrier was found on the path to its product, so its rate is an upper limit.", "That nothing hinders its way from the gas is the learned potential's finding alone."]}}, "log10_rate_of_the_fastest_reaction_per_site_per_second": {"r²SCAN+rVV10": [4.1, 4.1, 4.0], "rev-vdW-DF2": [4.1, 4.1, 4.0], "optB88-vdW": [4.1, 4.1, 4.0], "spread": [0.0, 0.0, 0.0]}}, "dried SiO₂": {"note": "These take the layer as given, though r²SCAN+rVV10 doesn't show it to stay at 400 or 550 °C.", "cell": "1.45 nm², with 109 atoms in the slab and its layer, 1×1 k-points and a cutoff of 540 eV", "whole_molecule": {"held_by": "bonding of its Cl to the face's Si and hydrogen bonding of its Cl to the face's H", "shortest_distances_Å": {"its Cl to the face's H": 2.3, "its Cl to the face's Si": 2.24}, "height_of_its_Mo_above_the_undisturbed_layer's_highest_heavy_atom_Å": 0.5, "bader_charge_of_the_bound_molecule_e": -0.61, "binding_energy_eV": {"rev-vdW-DF2": -0.73, "optB88-vdW": -1.01, "HSE06-D3(BJ)": -1.2}, "vibrations": "estimated", "desorption": {"log10_prefactor_per_second_at_400_C": 17.3, "log10_rate_constant_per_second": {"rev-vdW-DF2": [11.7, 12.9, "at once"], "optB88-vdW": [9.0, 12.0], "HSE06-D3(BJ)": [7.1, 9.4]}}}, "fastest_reaction_by_r²SCAN+rVV10_at_400_C": {"equation": "MoCl₅ → MoCl₄* + Cl*", "doubts": ["Some of these results are doubtful; see the notes after them."], "sort": "scission of its Mo–Cl bond", "reaction_energy_eV": {"r²SCAN+rVV10": -2.06, "rev-vdW-DF2": -1.75, "optB88-vdW": -2.0, "HSE06-D3(BJ)": -2.16, "spread": "0.41 eV (20%)"}, "vibrations": "from the clean face and estimated", "notes_on_the_results": {"doubts": ["No barrier was found on the path to its product. By r²SCAN+rVV10 at 400 °C its product mostly falls back, so its rate rests on the assumed further step, and would be higher if that is quicker.", "That nothing hinders its way from the gas is the learned potential's finding alone."]}}, "log10_rate_of_the_fastest_reaction_per_site_per_second": {"r²SCAN+rVV10": [4.1, 1.1, -1.5], "rev-vdW-DF2": [2.3, -1.2, -3.4], "optB88-vdW": [4.0, 0.7, -1.9], "HSE06-D3(BJ)": [4.1, 1.8, -0.9], "spread": [1.8, 3.0, 2.5]}, "other_reactions": [{"equation": "[C₆H₅N]H* + MoCl₅ → [C₆H₅N]MoCl₄* + HCl, where the inhibitor's group is in square brackets", "r²SCAN+rVV10": {"reaction_energy_with_the_by_product_in_the_gas_eV": -0.08}}]}}, "comparison": {"about": "These are calculated steps on ideal slabs, and no forecast of whether or where a film grows, even where the methods agree. A rule that we built on such steps called 22 of 50 published cases of selective deposition rightly (44%), where always saying “no selectivity” gets 25. What follows comes from the same states as the rates above. The precursor's uptake is how often an empty site gains it for at least a second. Where the bound molecule stays that long, every collision is assumed to count, less any that a calculated saddle before that state turns back. Otherwise it's the collisions times the chance of its likeliest reaction that leaves its central atom there. It has a range where a product can fall back or carry that atom off, or where the whole molecule, if it ignored its neighbours, would fill most sites but leaves within a second, as the further step that uses that state up takes a second or no time. Where r²SCAN+rVV10 has a by-product leave within that second, its calculated exit is the further step, and gives no range. By our own criterion the inhibitor stays where a lone molecule takes the layer's form within 100 s at 100 Pa, and then can't return to the gas within a second. A form that loses an H to a metal, or an acidic one to a bare metallic nitride's N or a metal's adsorbed O (whose hop to the metal is assumed), stays instead unless it's over 0.2 eV uphill in free energy, with that H adsorbed or gone as H₂ at 0.1 Pa, and always where we lack the H's energy. The layer is then taken to be complete, unless heat removes one of its molecules, or takes one over the top of a scission on a metal (other than a β hydrogen's), within a second, which may only thin it, and the precursor then has no rate. Nor has it where a form that wouldn't last crosses such a top, or loses one of two fragments other than H, sooner than it returns to the gas. Otherwise, where no form stays the surface is taken to be clean, though a few molecules may still break there, and where only another form does, whose layer wasn't calculated, the precursor has no rate. A layer is full by our own cut-off on what a further molecule gains, and a missing molecule's site is as it was before the inhibitor came. Further bonds, cross-links and reactions of a molecule's leftover ligands are left out, and only a few sorts of loss were searched. A form that has given off a by-product is assumed not to return, though on a hydroxylated oxide it might, by taking a neighbouring OH's proton.", "the_inhibitor's_fate": {"Mo(110)": {"note": "These leave out its decomposition, which has no calculated rate.", "r²SCAN+rVV10": ["stays unless it decomposes", "stays unless it decomposes", "stays unless it decomposes"], "rev-vdW-DF2": ["stays unless it decomposes", "stays unless it decomposes", "stays unless it decomposes"], "optB88-vdW": ["stays unless it decomposes", "stays unless it decomposes", "stays unless it decomposes"]}, "dried SiO₂": {"note": "These leave out its decomposition, which has no calculated rate.", "r²SCAN+rVV10": ["stays", "has no known fate (its layer's energies and a lone molecule's disagree)", "doesn't stay"], "rev-vdW-DF2": ["has no known fate (its layer's energies and a lone molecule's disagree)", "doesn't stay by the paths that were found", "doesn't stay"], "optB88-vdW": ["stays", "has no known fate (its layer's energies and a lone molecule's disagree)", "doesn't stay"], "HSE06-D3(BJ)": ["stays", "has no known fate (its layer's energies and a lone molecule's disagree)", "doesn't stay"], "ωB97M-V": ["stays", "has no known fate (its layer's energies and a lone molecule's disagree)", "doesn't stay"]}}, "log10_of_the_precursor's_uptake_on_Mo(110)_over_that_on_dried SiO₂": {"without the inhibitor": {"r²SCAN+rVV10": [0.0, 0.0, 0.0], "rev-vdW-DF2": [0.0, 0.0, "0.0 to 1.6"], "optB88-vdW": [0.0, 0.0, 0.2], "spread": [0.0, 0.0, 1.6]}}, "at_400_C": {"the inhibitor": "By r²SCAN+rVV10, on Mo(110) the inhibitor stays unless it decomposes, and on dried SiO₂ it has no known fate (its layer's energies and a lone molecule's disagree). On Mo(110) no rate is given for the layer's loss by heat. By rev-vdW-DF2, on dried SiO₂ it doesn't stay by the paths that were found. The film's own surface is like Mo(110), so in this model further doses of the inhibitor would fare on the film as they do there.", "without the inhibitor": "By r²SCAN+rVV10, on Mo(110) the precursor binds by 6.8 eV and stays, and is assumed to be taken up at every collision, which is an upper limit, as any barrier on its way in is left out. On dried SiO₂ the precursor is taken up by reacting (MoCl₅ → MoCl₄* + Cl*, opening one of the face's Si–O bonds), at about 10^4 s⁻¹. On dried SiO₂ DFT didn't search for a barrier on the way to that path's start, so the rate may be too high. Its calculated uptake is within tenfold on the two by all 3 methods. It's over 1 s⁻¹ on both by all 3 methods."}}, "run_times": {"about": "Measured hours of all the calculations that this pair draws on, most of which other records share. A card is a GPU.", "programs": ["dft", "dft", "PET-MAD-S 1.6.0", "simple-dftd3 1.7"], "r²SCAN+rVV10": {"core_hours": 1112.05, "card_hours": 0.94}, "rev-vdW-DF2": {"core_hours": 115.63}, "optB88-vdW": {"core_hours": 108.98}, "HSE06-D3(BJ)": {"core_hours": 74.74}, "ωB97M-V": {"core_hours": 77.45}, "searches, and other runs": {"core_hours": 403.89, "card_hours": 0.27}}}